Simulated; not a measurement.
{"formula": "Nb3Mo2Ru", "space_group": "P4/mmm", "property": "Mössbauer parameters", "of": {"nucleus": "99Ru"}, "method": {"name": "r²SCAN", "program": "dft", "known_error": "In our tests its isomer shifts missed 11 measured ones by 0.06 mm/s on average, of a range of 1.9."}, "notes": ["The parameters are for atoms at rest. Velocities are for the γ ray of 89.4 keV. The coupling is eQVzz, for the excited level's tabulated quadrupole moment Q of +231 mb (Stone, IAEA, INDC(NDS)-0833, 2021).", "The isomer shift is against Ru metal, from the density at the nucleus by a straight line that is fitted to the measured shifts of 11 sites. Four of those are complex ions, which we calculated in salts of our own choice. We haven't compared this nucleus's calculated couplings with measured ones."], "caution": "The crystal's structure or ground state is in some doubt; see the notes after the results.", "structure": {"cell": {"a": 3.199, "c": 9.619}, "sites": [["Nb", "1a", 0, 0, 0], ["Nb", "2g", 0, 0, 0.3327], ["Mo", "2h", 0.5, 0.5, 0.1696], ["Ru", "1d", 0.5, 0.5, 0.5]], "relaxed_in": "r²SCAN", "starting_structure": "a guess, made by putting other elements into a known structure and scaling its cell"}, "values": {"sites": {"Ru": {"isomer_shift_mm_per_s": -0.02, "quadrupole_coupling_mm_per_s": -0.41, "Vzz_1e21_V_per_m2": -5.27, "asymmetry": 0, "Vzz_axis": "along c"}}}, "ground_state": {"method": "r²SCAN", "program": "dft", "energy_above_hull_meV_per_atom": 23, "magnetic_order": "none"}, "notes_on_the_results": {"notes": ["By Löwdin's projections, Ru's d orbitals hold 7.30 electrons, and dxy + dx²−y² − (dxz + dyz)/2 − dz² is +0.01, with z along the axis of Vzz. These counts move charge from anions to cations, so they compare only between sites with like neighbours, and to about 0.03 electron. A positive imbalance makes Vzz more positive, but uneven p orbitals, which aren't counted, often outweigh it.", "The remaining notes are on the crystal's structure and ground state.", "Another structure of this formula, one from Alexandria in space group Cmmm, lies 20 meV per atom below the crystal."]}, "run_times": {"this_property": ["r²SCAN single point with electric field gradients (6 atoms, 3,888 k-points): 16 s on 16 vCPUs (Intel Xeon).", "r²SCAN single point with electric field gradients (6 atoms, 1,960 k-points): 31 s on 4 vCPUs (Intel Xeon).", "r²SCAN single point (6 atoms, 864 k-points): 14 s on 4 vCPUs (Intel Xeon).", "Together these used 7.3 vCPU-minutes."]}}